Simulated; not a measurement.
{"formula": "Na4MnPu3S8", "space_group": "R-3m", "property": "plasma frequency and Fermi velocity", "method": {"name": "r²SCAN", "program": "The DFT code and BoltzTraP2 26.3.1", "known_error": "In our tests on 28 metals, its plasma frequencies missed the measured ones by 13% in the median and were mostly too high, most of all in the magnets Fe and FeSn, at 1.7 and 2.6 times the measured."}, "notes": ["BoltzTraP2 interpolated the bands from 189 irreducible k-points. The sums over the Fermi surface are at 300 K, without spin–orbit coupling. The plasma frequency is Drude's, unscreened. All electrons are taken to have one mean free path λ, which isn't calculated. Correlations that make electrons heavier are left out.", "In reality an actinide's 5f bands are much changed by spin–orbit coupling and by correlation, which are left out, so these figures are only a rough guide wherever those bands reach the Fermi level.", "These are the figures of the magnetic order that is given, and can change much with that order.", "The remaining notes are on the crystal's structure and ground state.", "A partly filled 5f shell has several states in r²SCAN, and a calculation can end in one that is up to 0.1 eV per atom above the lowest, with another gap and another ranking of the magnetic orders.", "Without a U, r²SCAN can turn an insulating sulfide or selenide with moments into a metal, as r²SCAN did GaV₄S₈ in our tests, though most such metals had no gap in HSE06 either.", "r²SCAN can give a metal moments that are too large, or that the real one lacks, and can choose the wrong order."], "caution": "Some of these results are doubtful; see the notes after them.", "values": {"plasma_frequency_eV": 0.32, "rms_fermi_velocity_1e5_m_per_s": 0.41, "resistivity_times_mean_free_path_1e-16_ohm_m2": 274, "lowest_plasma_frequency_eV": 0.04, "highest_plasma_frequency_eV": 0.4, "resistivity_times_mean_free_path_along_best_axis_1e-16_ohm_m2": 189, "resistivity_times_mean_free_path_along_worst_axis_1e-16_ohm_m2": null, "spin_polarisation_of_current_percent": 100}, "structure": {"cell": {"a": 7.969, "c": 19.742}, "sites": [["Na", "3a", 0, 0, 0], ["Na", "9e", 0.5, 0, 0], ["Mn", "3b", 0, 0, 0.5], ["Pu", "9d", 0.5, 0, 0.5], ["S", "6c", 0, 0, 0.245], ["S", "18h", 0.1623, 0.8377, 0.5744]], "relaxed_in": "r²SCAN", "starting_structure": "a calculated one from the Alexandria database"}, "ground_state": {"method": "r²SCAN", "program": "dft", "energy_above_hull_meV_per_atom": 6, "magnetic_order": "ferrimagnetic", "kind_of_order_is_decided_in_this_method": false}, "notes_on_the_results": {"notes": ["The plasma frequency is 0.40 eV in the ab plane and 0.04 along c, with a root mean square of 0.32.", "The resistivity times λ is 189 × 10⁻¹⁶ Ω m² in the ab plane and 2800 along c, with a harmonic mean of 274. A product of over 999 isn't given as a value, since it is only rough, and the k-mesh's noise can make it far too low.", "The mean plasma frequency is 0.32 eV for the majority spin and 0.00 eV for the minority spin, which add in squares. In these sums the two spins have 0.55 and 0.00 states per eV and atom. With one relaxation time, the current's spin polarisation is 100%, in favour of the majority spin.", "A plasma frequency under 0.2 eV may be mostly the k-mesh's noise.", "The remaining notes are on the crystal's structure and ground state.", "The ground state's moments on plutonium are the spins alone, without the orbital moments that spin–orbit coupling brings. The real moments on plutonium, and their order, may be quite different, or they may vanish.", "The magnetic order is undecided, since the lowest states are too close to rank with confidence.", "The Mn ions lie on a symmetry axis and, by a rough count from the net moment, may have their d level partly filled. Uniform strains that split it led to no clearly lower state, but no run started from a Jahn–Teller distortion that alternates from ion to ion. So r²SCAN could have missed a gap that needs such a distortion, or an order of the orbitals or charges.", "The ground state's Fermi level lies less than 0.1 eV below a gap of about 0.4 eV, with 1 hole between them for every 16 atoms. r²SCAN puts the filled 5f levels of plutonium too high and the empty ones too low, which can close a gap, and then makes its magnetic order unreliable.", "Spin–orbit coupling takes the ground state's density of states at the Fermi level from 0.50 to 0.61 per eV per atom."]}, "run_times": {"this_property": ["r²SCAN single point with band energies, 5 runs (16 atoms, 784 k-points, spin-polarised): from 76 s to 2.8 min (both of those: bands at 320 k-points) on 16 vCPUs, summing to 10 min.", "BoltzTraP2, band interpolation and Boltzmann transport, 3 runs (16 atoms, 7 bands): from 3 s (32 irreducible k-points) to 4 s (80 irreducible k-points) on 4 vCPUs (Intel Xeon), summing to 10 s.", "Together these used 2.7 vCPU-hours."]}}